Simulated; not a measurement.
{"formula": "Y6InSi2", "space_group": "Immm", "property": "Bader charges", "method": {"name": "r²SCAN, with Bader's analysis of the density", "program": "our DFT code", "known_error": "In our tests on over 100 crystals, our DFT code's and VASP's mean charges of an element differed by 0.01 e in the median, and by about 0.3 e at most, in perchlorates, where our DFT code's match a calculation with all the electrons."}, "notes": ["Sites are numbered by element in the order of the structure's list, and are given only where an element's atoms differ by 0.05 e or more.", "A Bader charge is not an oxidation state: in a salt it's usually smaller, and in an alloy it also counts how the atoms share the space.", "Our own script averages the atoms' charges, and gives any maximum of the density on a bond between two like atoms of a non-metal or metalloid to those atoms.", "Electrons between the atoms, as in an electride, count as an atom's unless the density has a maximum there."], "caution": "The crystal's structure or ground state is in some doubt; see the notes after the results.", "values": {"mean_charges_e": {"Y": 1.1, "In": -2.51, "Si": -2.05}, "charges_of_unlike_sites_e": {"Y1": 0.78, "Y2": 1.26, "Y3": 1.27, "In1": -2.36, "In2": -2.66}, "mean_basin_volumes_Å3": {"Y": 22.2, "In": 45.8, "Si": 30.6}}, "structure": {"cell": {"a": 9.545, "b": 9.712, "c": 10.349}, "sites": [["Y", "8l", 0, 0.2025, 0.2398], ["Y", "8m", 0.2982, 0, 0.3206], ["Y", "8n", 0.2767, 0.1827, 0], ["In", "2a", 0, 0, 0], ["In", "2c", 0.5, 0.5, 0], ["Si", "4g", 0, 0.3682, 0], ["Si", "4j", 0.5, 0, 0.1156]], "relaxed_in": "r²SCAN", "starting_structure": "a calculated one from the Alexandria database"}, "ground_state": {"method": "r²SCAN", "program": "our DFT code", "energy_above_hull_meV_per_atom": 9, "magnetic_order": "ferromagnetic"}, "notes_on_the_results": {"notes": ["The remaining notes are on the crystal's structure and ground state.", "DFT often gives a metal weak moments that the real one lacks, so this one's may not be real."]}, "run_times": {"this_property": ["Our DFT code, r²SCAN single point with Bader charges (18 atoms, 192 k-points, spin-polarised): 53 s on 16 vCPUs (AMD EPYC)."]}}